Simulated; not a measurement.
{"formula": "KCuUS3", "space_group": "Cmcm", "property": "a calculation that gave no result", "of": {"calculation": "the dielectric response"}, "method": {"name": "the dielectric response, for the crystal as relaxed in r²SCAN", "program": "dft"}, "notes": ["Perturbation theory here doesn't take r²SCAN with spin. So this calculation moves atoms for the vibrations and the Born charges, and takes the electronic permittivity from HSE06, or failing that from PBEsol. It also repeats the whole in PBEsol, for comparison.", "The remaining notes are on the crystal's structure and ground state.", "A partly filled 5f shell has several states in r²SCAN, and a calculation can end in one that is up to 0.1 eV per atom above the lowest, with another gap and another ranking of the magnetic orders.", "The ground state's moments on uranium are the spins alone, without the orbital moments that spin–orbit coupling brings. The real moments on uranium, and their order, may be quite different, or they may vanish.", "r²SCAN puts the filled 5f levels of uranium too high and the empty ones too low, so the real gap may be much wider than r²SCAN's.", "With spin–orbit coupling a gap in r²SCAN is usually too narrow, so it needn't be nearer the real one than the gap without.", "r²SCAN can choose the wrong magnetic order, or give one to a crystal that really has none."], "caution": "The crystal's structure or ground state is in some doubt; see the notes after the results.", "structure": {"cell": {"a": 3.978, "b": 13.945, "c": 10.383}, "sites": [["K", "4c", 0, 0.2572, 0.25], ["Cu", "4c", 0, 0.5341, 0.25], ["U", "4a", 0, 0, 0], ["S", "4c", 0, 0.9396, 0.25], ["S", "8f", 0, 0.3754, 0.5659]], "relaxed_in": "r²SCAN", "starting_structure": "a measured one from the Crystallography Open Database"}, "ground_state": {"method": "r²SCAN", "program": "dft", "energy_above_hull_meV_per_atom": 0, "magnetic_order": "ferromagnetic", "kind_of_order_is_decided_in_this_method": false}, "notes_on_the_results": {"notes": ["The electrons, or their response, did not reach self-consistency.", "The remaining notes are on the crystal's structure and ground state.", "The magnetic order is undecided, since the states that were compared may fill their orbitals differently."]}, "run_times": {"this_calculation": ["r²SCAN finite-difference Γ-point phonons with their ground state, with its SCF unconverged, 2 runs (12 atoms, 144 k-points, spin-polarised): 10 min to 1.8 h each on 16 vCPUs (AMD EPYC)."]}}